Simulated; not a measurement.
{"formula": "Li3Sr3La5O12", "space_group": "Pm", "property": "refractive index and optical absorption", "method": {"name": "r²SCAN by independent particles, moved to HSE06's gap, without excitons, local fields, phonons or spin–orbit coupling", "program": "dft", "known_error": "In our tests on 54 crystals with direct gaps over 1.2 eV, it missed the refractive index measured below the gap by 3% on average, while Abbe numbers were about a quarter too high, and absorption near the edge was often only half the measured."}, "notes": ["r²SCAN misplaces the f levels of La, so the transitions from or to them are unreliable.", "The remaining notes are on the crystal's structure and ground state.", "The gap in r²SCAN is typically 20 to 30% too narrow, by our tests."], "values": {"refractive_index_at_long_wavelengths": 1.97, "electronic_permittivity": 3.89, "refractive_index_at_589_nm": 2.01, "refractive_index_at_589_nm_by_polarisation": {"at 10° from a": 1.99, "at 10° from c": 2.01, "along b": 2.03}, "birefringence_at_long_wavelengths": 0.036, "birefringence_at_589_nm": 0.038, "abbe_number": 37, "onset_of_direct_absorption_at_1_per_μm_eV": 5.0, "onset_above_band_gap_eV": 0.71, "onset_of_direct_absorption_at_10_per_μm_eV": 5.59, "direct_absorption_at_589_nm_per_μm": 0, "efficiency_of_an_ideal_solar_cell_0.5_μm_thick_by_direct_absorption_percent": 0.0}, "structure": {"cell": {"a": 6.885, "b": 3.571, "c": 13.528, "beta": 90.25}, "sites": [["Li", "1a", 0, 0, 0], ["Li", "1a", 0.493, 0, 0.2325], ["Li", "1b", 0.7472, 0.5, 0.5042], ["Sr", "1a", 0.0434, 0, 0.598], ["Sr", "1a", 0.5226, 0, 0.6489], ["Sr", "1b", 0.2064, 0.5, 0.1496], ["La", "1a", 0.3601, 0, 0.8963], ["La", "1a", 0.8732, 0, 0.3279], ["La", "1b", 0.3629, 0.5, 0.4091], ["La", "1b", 0.7031, 0.5, 0.0797], ["La", "1b", 0.8705, 0.5, 0.822], ["O", "1a", 0.0836, 0, 0.7824], ["O", "1a", 0.246, 0, 0.2981], ["O", "1a", 0.4459, 0, 0.0907], ["O", "1a", 0.6131, 0, 0.4573], ["O", "1a", 0.7473, 0, 0.9439], ["O", "1a", 0.9262, 0, 0.1419], ["O", "1b", 0.1218, 0.5, 0.9701], ["O", "1b", 0.3097, 0.5, 0.5758], ["O", "1b", 0.5013, 0.5, 0.8088], ["O", "1b", 0.6271, 0.5, 0.2585], ["O", "1b", 0.7991, 0.5, 0.6434], ["O", "1b", 0.9842, 0.5, 0.4282]], "relaxed_in": "r²SCAN", "starting_structure": "a calculated one from the Alexandria database"}, "ground_state": {"method": "r²SCAN", "program": "dft", "energy_above_hull_meV_per_atom": 25, "magnetic_order": "none"}, "notes_on_the_results": {"notes": ["Every transition is moved up by 0.94 eV, which makes the least direct gap 4.40 eV, as in HSE06. The band gap in HSE06 is 4.29 eV, and without phonons nothing is absorbed between the two.", "The transition across r²SCAN's least direct gap, at Γ, is weak: its Kane energy 2|p|²/m is 0.09 eV, as a mean over polarisations. That is summed over the 2 transitions within about 0.03 eV of the lowest. The first transition at that point whose mean Kane energy is 1 eV or more lies 0.92 eV higher.", "Direct absorption that is under 1 per μm, but can still matter in a thick piece, begins at the least direct gap of 4.40 eV.", "Some polarisation reaches 1 per μm at 4.93 eV, and at 5.03 eV all of them do, a spread of 0.10 eV. The first polarisation lies at 25° from c and the last along b, 90° apart.", "Up to 11 eV, the mean ε₂, smoothed by 0.1 eV, has peaks of 4.7 at 7.4 eV and 6.4 at 9.8 eV.", "The onsets share the error of HSE06's gap. In our tests on crystals other than halides to which it gave 4 to 6 eV, HSE06 missed 14 measured band gaps by 0.4 eV on average, nearly always too narrow, and 28 edges of absorption by as much, either way."]}, "run_times": {"this_property": ["HSE06 single point with band energies (23 atoms, 18 k-points, bands at 7 k-points): 32 s on 16 vCPUs (Intel Xeon).", "r²SCAN single point with independent-particle optics (23 atoms, 48 k-points, 12-point k-mesh for the optics, 229 bands, k·p interpolation between the k-points): 3.6 min on 4 vCPUs (Intel Xeon).", "r²SCAN single point with independent-particle optics (23 atoms, 48 k-points, 1 k-point for the optics, 112 empty bands): 1.9 min on 4 vCPUs (Intel Xeon).", "Together these used 30 vCPU-minutes."]}}